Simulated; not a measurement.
{"step": "CH3CH2CHCH2* → CH3CHCHCH2* + H*", "face": "Ir(211)", "about": "Part of a network of reactions for the thermal atomic layer deposition of Ir on itself. The slab was cut from the crystal at rev-vdW-DF2's lattice (a = 3.859 Å), and is 8.5 Å thick, with its lowest 50% of atoms held. It has (111) terraces three atoms wide, between (100) steps. In rev-vdW-DF2's tests of this slab with Cl, CO and an adatom, a finer k-mesh than the energies' moved an energy of adsorption by up to 0.008 eV (0.4%), a wider cell (where the site was the same) by 0.009 eV (0.5%), and more held layers by 0.02 eV (1.2%), where the percentages are of those energies' mean size.", "method": "Plane-wave PAW DFT in our DFT code. rev-vdW-DF2 made the structures and vibrations, from starts that learned potentials proposed, and r²SCAN+rVV10, optB88-vdW and RPBE are single points on those structures. optB88-vdW is close kin to rev-vdW-DF2, so their agreement shows little, and RPBE has no dispersion, so it binds large fragments too weakly. A star marks what is adsorbed. Each fragment is alone in its cell on a clean face, where a film that grows is crowded and rough. Energies are electronic, with no zero-point energy unless they say so. The slab is Ir72, with its lowest 36 atoms held, in a cell of 1.09 nm² by 25 Å, with a dipole correction. Its k-mesh is 2×2 shifted for structures and 3×3 shifted for energies, which are extrapolated from a Gaussian smearing of 0.2 eV. Each energy had a search for lower electronic states. rev-vdW-DF2's also tested for a magnet, and the other methods have spin only where it found one. Wavenumbers are with the slab held still, so by the reduced mass the stretch of a bond to one of its atoms is too low, by up to about half where that atom is much the lighter. Reactants and products are each at their lowest found, and apart, from runs that aren't among those timed here. Free molecules and solids were relaxed in rev-vdW-DF2 too, in cells and meshes of their own, and each method has one cutoff for them and the slab. Atoms count as bonded within 1.22 times the sum of their covalent radii plus 0.1 Å, and hollows of different stacking aren't told apart.", "search": "The learned potential PET-MAD began 18 scans and 40 guesses with the bonds half made, and refined the lowest, which it also tried at 24 other places. Another learned potential climbed from 32 copies of the lowest tops. DFT tried 3 of the lowest paths, and a lower one may exist. Moves between sites and conformers are taken to be faster than the step. One calculator jumped between all these structures, which is the likely cause of any warning on its trajectory's energy.", "known_errors": ["Against 15 barriers of small molecules on Ru, Rh, Ir and NiAl, derived from measurements (three are those of functionals that match molecular beams, one of them RPBE), the mean absolute error was 0.41 eV (46% of the mean size) in rev-vdW-DF2, 0.50 (55%) in r²SCAN+rVV10, 0.35 (39%) in optB88-vdW and 0.16 (18%) in RPBE. On average rev-vdW-DF2 put the 7 from the gas 0.56 eV (77%) too low, the 5 splittings on the surface 0.29 eV (31%) too low and the 3 recombinations 0.28 eV (22%) too high. In rev-vdW-DF2, 29 differences between them of over 0.2 eV (0.87 on average) were 58% off, and 86% had the right sign. So rev-vdW-DF2 missed our pass mark (0.2 eV and 25%, with differences under 50% off and 85% right in sign). RPBE met it. Trends between faces are barely tested. No measured case had a halogen, a precursor or a large ligand, or was on Mo or a silicide.", "A random 162 steps were searched again on PET-MAD alone, about three times as hard and from another seed. In rev-vdW-DF2 its top was over 0.1 eV lower (about 14% of a typical barrier) in 24, and that much higher in 11. Only 10 of the lower ones were converged saddles that lead to the products, and those were at most 0.5 eV lower.", "As a test of the program alone, VASP made r²SCAN+rVV10 single points on the same structures for 1099 steps of smaller fragments without spin. Its barriers differed from our DFT code's by a mean 0.004 eV (0.6% of their mean size), and by at most 0.03."], "outcome": "The top is a saddle that was converged on DFT's forces, with a negative curvature along its mode. DFT relaxations from its two sides gave the structures before and after it. Those could stop at 0.05 eV/Å, so either may be a shelf and no true minimum.", "top_above_the_reactants_eV": {"rev-vdW-DF2": 0.12, "r²SCAN+rVV10": 0.05, "optB88-vdW": 0.21, "RPBE": 0.14, "range": "0.16 eV, 123% of their mean size (0.16 eV without RPBE)"}, "top_above_the_free_molecule_eV": {"rev-vdW-DF2": -2.0, "r²SCAN+rVV10": -2.39, "optB88-vdW": -1.88, "RPBE": -0.88, "range": "1.51 eV, 84% of their mean size (0.51 eV without RPBE)", "signs": "agree"}, "reaction_energy_eV": {"rev-vdW-DF2": -0.85, "r²SCAN+rVV10": -1.02, "optB88-vdW": -0.77, "RPBE": -0.8, "range": "0.25 eV, 29% of their mean size (0.25 eV without RPBE)", "signs": "agree"}, "rates": {"about": "By transition-state theory, at kT/h over the highest in free energy of the top and the two sides, with no tunnelling, diffusion or count of equivalent paths. Where two fragments meet, a constant is per site, and is to be multiplied by both coverages. The adsorbate's atoms vibrate harmonically on a rigid slab, with imaginary modes and those under 50 cm⁻¹ raised to that, which understates the entropy of what is loosely bound.", "°C": [200, 300, 400], "forward": {"rev-vdW-DF2_zero_point_change_to_the_top_eV": -0.06, "rev-vdW-DF2_prefactor_over_the_top_at_300_°C_per_s": "2.9e+12", "log10_rate_constant_per_s": {"rev-vdW-DF2": [11.7, 11.9, 12.0], "r²SCAN+rVV10": [12.5, 12.6, 12.6], "optB88-vdW": [10.8, 11.1, 11.4], "RPBE": [11.6, 11.8, 11.9], "range": [1.7, 1.5, 1.2], "range_without_RPBE": [1.7, 1.5, 1.2]}}, "backward": {"rev-vdW-DF2_zero_point_change_to_the_top_eV": 0.02, "rev-vdW-DF2_prefactor_over_the_top_at_300_°C_per_s": "3.3e+12", "log10_rate_constant_per_s": {"rev-vdW-DF2": [1.8, 3.7, 5.0], "r²SCAN+rVV10": [0.9, 2.9, 4.4], "optB88-vdW": [1.8, 3.7, 5.0], "RPBE": [2.3, 4.1, 5.3], "range": [1.4, 1.2, 0.9], "range_without_RPBE": [0.9, 0.8, 0.6]}}, "from_the_gas": {"about": "Of an ideal gas that is trapped at every collision, and then either leaves or takes this step, on 15 sites a nm².", "collisions_per_site_and_s_at_10_Pa": [11000.0, 9800.0, 9000.0], "log10_chance_per_collision": {"rev-vdW-DF2": [0.0, 0.0, 0.0], "r²SCAN+rVV10": [0.0, 0.0, 0.0], "optB88-vdW": [0.0, 0.0, 0.0], "RPBE": [0.0, 0.0, 0.0], "range": [0.0, 0.0, 0.0], "range_without_RPBE": [0.0, 0.0, 0.0]}}}, "in_rev-vdW-DF2": {"apart": {"CH3CH2CHCH2*": "C to 1 Ir (×2)", "CH3CHCHCH2*": "C to 1 Ir (×3)", "H*": "H to 2 Ir"}, "along_the_path": {"before": {"eV_against_the_top_on_the_structures_mesh": -0.01, "parting_C6–H7_Å": 1.25, "bonded": "C to 1 Ir (×3); H to 1 Ir"}, "top": {"eV_against_the_top_on_the_structures_mesh": 0.0, "parting_C6–H7_Å": 1.34, "bonded": "C to 1 Ir (×3); H to 1 Ir"}, "after": {"eV_against_the_top_on_the_structures_mesh": -0.67, "parting_C6–H7_Å": 2.48, "bonded": "C to 1 Ir (×3); H to 2 Ir"}}, "at_the_top": {"bonds_to_the_slab_Å": {"C1–Ir(s)": [2.1], "C4–Ir(s)": [2.22], "C6–Ir(s)": [2.32], "H7–Ir(s)": [1.74]}, "own_bonds_Å": {"C1–C4": 1.47, "C4–C6": 1.47, "C6–H7": 1.34, "C6–C9": 1.51}, "bader_charge_e": 0.03, "bader_charges_e": {"C1": -0.12, "C4": -0.09, "C6": -0.06, "C9": 0.04}, "work_function_eV": {"clean": 5.53, "with_it": 4.53}, "d_band_centre_of_the_bonded_atoms_when_clean_eV": -1.9, "largest_move_of_a_slab_atom_Å": 0.13, "wavenumbers_cm-1": "132i 55 89 111 214 286 307 365 492 519 553 646 710 838 894 962 1001 1013 1033 1119 1173 1242 1312 1347 1368 1402 1431 1447 1729 2946 2967 2971 3015 3023 3030 3039", "structure_Å": "C1 0.00 0.00 1.94; H2 1.04 0.33 2.06; H3 -0.26 -0.80 2.66; C4 -0.96 1.11 1.85; H5 -0.52 2.11 1.75; C6 -2.32 1.05 2.42; H7 -3.28 1.29 1.53; H8 -2.58 2.00 2.93; C9 -2.80 -0.18 3.16; H10 -3.89 -0.15 3.31; H11 -2.31 -0.24 4.14; H12 -2.57 -1.10 2.59; Ir(s) -0.25 -0.83 0.03; Ir(s) -2.32 0.99 0.10"}}, "notes": ["No barrier was sought between the gas and its adsorbed state."], "run_times": ["a search for a fragment's poses with the learned potential PET-MAD (84 atoms): 543 s on 16 vCPUs (Intel Xeon).", "a search for a step's saddles with the learned potential PET-MAD (84 atoms): 1,114 s on 16 vCPUs (AMD EPYC).", "rev-vdW-DF2 search for a saddle and its ends in our DFT code, with the learned potential PET-MAD choosing the steps (84 atoms): 2,673 s on 16 vCPUs (Intel Xeon).", "rev-vdW-DF2 relaxation of a slab in our DFT code (72 atoms): 37 s on 16 vCPUs (AMD EPYC).", "rev-vdW-DF2 single point on a slab in our DFT code, with a search for lower electronic states, 3 runs (72 to 84 atoms): 23 to 332 s each on 16 vCPUs (AMD EPYC).", "r²SCAN+rVV10 single point on a slab in our DFT code, with a search for lower electronic states, 2 runs (72 to 84 atoms): 120 to 265 s each on 16 vCPUs (AMD EPYC, Intel Xeon).", "optB88-vdW single point on a slab in our DFT code, with a search for lower electronic states, 2 runs (72 to 84 atoms): 48 to 75 s each on 16 vCPUs (AMD EPYC, Intel Xeon).", "RPBE single point on a slab in our DFT code, with a search for lower electronic states, 2 runs (72 to 84 atoms): 37 to 110 s each on 16 vCPUs (AMD EPYC, Intel Xeon).", "searches for saddles and their ends with a learned potential, and not DFT (84 atoms): 23 s on one shared H100.", "rev-vdW-DF2 force constants of an adsorbate by finite differences in our DFT code, 2 runs (84 atoms): 624 to 784 s each on 16 vCPUs (AMD EPYC, Intel Xeon)."]}